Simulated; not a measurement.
{"formula": "Cu3CdTi4O12", "space_group": "Im-3", "property": "the electronic and static permittivities, Born charges and optical vibrations at Γ", "method": {"name": "the dielectric response, starting from the crystal as relaxed in PBEsol", "program": "our DFT code", "run_in": "PBEsol", "as_run": ["Our DFT code calculated the response to a field and the vibrations at Γ by perturbation theory in PBEsol, for the relaxed crystal, in its magnetic order."], "by_quantity": ["birefringence: PBEsol, of the electrons alone, at long wavelengths; in size", "refractive index: PBEsol, of the electrons alone, at long wavelengths"], "in_general": "Perturbation theory gives the electronic permittivity and, except in most magnets, the Born charges. Where it can't take the ground state's functional, another stands in. Harmonic vibrations give the ions' part. Against measurements, r²SCAN's electronic permittivity was typically 5% off (HSE06's 2%), at worst 31% high or 66% low, and the top frequency 3%. Across 120 crystals, r²SCAN's static permittivity was typically 4% off below 20, and 21% above. Our DFT code gives the electrons' response and force constants. A repeat uses VASP. Our own scripts take slopes where runs give only forces or Berry phases, impose symmetry and sum rules, find the modes, and apply Gonze and Lee's formulas.", "caveats": ["In our tests r²SCAN's ε∞ was 7% above measurement in GaAs, but 29% in Cu₂O, whose band edge has d states."]}, "notes": ["Our DFT code calculated the response to a field and the vibrations at Γ by perturbation theory in PBEsol, for the relaxed crystal, in its magnetic order."], "caution": "Some of these results are doubtful; see the notes after them.", "structure": {"cell": {"a": 7.363}, "sites": [["Cu", "6b", 0, 0.5, 0.5], ["Cd", "2a", 0, 0, 0], ["Ti", "8c", 0.25, 0.25, 0.25], ["O", "24g", 0, 0.1771, 0.3052]], "relaxed_in": "PBEsol", "starting_structure": "a measured one from the Crystallography Open Database"}, "values": {"electronic_permittivity": 11.81, "static_permittivity": 181.1, "refractive_index": 3.437, "birefringence": 0, "lowest_optical_vibration_at_Γ_in_cm⁻¹": 61, "highest_vibration_at_Γ_without_the_longitudinal_shift_in_cm⁻¹": 705, "highest_vibration_at_Γ_with_the_longitudinal_shift_in_cm⁻¹": 705}, "notes_on_the_results": {"notes": ["Electronic permittivity ε∞, with the ions held: 11.81. Well below the gap and above the vibrations, the mean gives a refractive index of 3.437. In PBEsol, whose gaps are usually too narrow, the least direct gap is only 0.48 eV, so the index and the figures that follow from it may be too large. In our tests r²SCAN's ε∞ was 7% above measurement in GaAs, but 29% in Cu₂O, whose band edge has d states.", "Born charges in e, as means over directions: Cu +1.78 (principal values +1.13, +2.03 and +2.18), Cd +2.72, Ti +7.13, O −3.05 (principal values −5.18, −2.36 and −1.61).", "Static permittivity, with the ions free and the cell held: 181. Of the 169 that the ions add to the mean, 84.8 comes from the vibration at 61 cm⁻¹ (kinetic energy 65% Cd, 13% Cu and 13% O) and 48.2 from that at 114 cm⁻¹ (49% Ti, 32% Cu and 10% Cd). The polar vibrations' mean frequency, weighted by what each adds and taken over inverse squares, is 78 cm⁻¹.", "Optical vibrations at Γ, without the longitudinal shift, run from 61 to 705 cm⁻¹, and number 57. The lowest one's kinetic energy is 65% Cd, 13% Cu and 13% O, and the highest one's 100% O. With the field that a long polar wave brings, the polar vibrations reach 620 cm⁻¹ at most, so the highest frequency is still the 705 of one that isn't polar."], "on_the_method": {"caveats": ["In PBEsol, whose gaps are usually too narrow, the least direct gap is only 0.48 eV, so the index and the figures that follow from it may be too large."]}}, "run_times": {"this_calculation": ["Our DFT code, PBEsol DFPT Γ-point phonons, permittivity and Born charges with their ground state (40 atoms, 5×5×5 k-mesh, 8×8×8 k-mesh for the field's response in a reduced basis, spin-polarised): 81 min on 32 vCPUs (Intel Xeon)."]}}